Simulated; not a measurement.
{"formula": "Ca2Cu3Al", "space_group": "P6_3/mmc", "property": "electric field gradients and quadrupole couplings", "method": {"name": "r²SCAN", "program": "dft", "known_error": "In our tests on 74 crystals, 83 quadrupole couplings of various elements lay typically 10% from the measured ones, and within 25% four times in five, though small ones can be far off."}, "notes": ["The gradients are for atoms at rest. Vzz is the tensor's principal value of largest size. A coupling is the size of eQVzz/h, for the isotope's tabulated quadrupole moment Q (Stone, IAEA, INDC(NDS)-0833, 2021)."], "caution": "Some of these results are doubtful; see the notes after them.", "values": {"sites": {"Ca": {"Vzz_1e21_V_per_m2": 0.85, "asymmetry": 0.0, "isotope": "43Ca", "quadrupole_coupling_size_MHz": 0.843, "highest_NQR_line_MHz": 0.181}, "Cu": {"Vzz_1e21_V_per_m2": -2.11, "asymmetry": 0.82, "Vzz_axis": "at right angles to c", "isotope": "63Cu", "quadrupole_coupling_size_MHz": 11.2, "highest_NQR_line_MHz": 6.22}, "Al": {"Vzz_1e21_V_per_m2": null}}}, "structure": {"cell": {"a": 5.453, "c": 8.413}, "sites": [["Ca", "4f", "1/3", "2/3", 0.058], ["Cu", "6h", 0.8353, 0.6706, 0.25], ["Al", "2a", 0, 0, 0]], "relaxed_in": "r²SCAN", "starting_structure": "a calculated one from the Alexandria database"}, "ground_state": {"method": "r²SCAN", "program": "dft", "energy_above_hull_meV_per_atom": 42, "magnetic_order": "none"}, "notes_on_the_results": {"notes": ["In 10²¹ V/m², Vzz comes out as +0.43 (asymmetry 0.00) at Al. That isn't given as a value, since it changes much with the k-points.", "At Cu, a coarser mesh of k-points changes the gradient by 15%.", "By Löwdin's projections, Cu's d orbitals hold 9.75 electrons, and dxy + dx²−y² − (dxz + dyz)/2 − dz² is 0.00, with z along the axis of Vzz. These counts move charge from anions to cations, so they compare only between sites with like neighbours, and to about 0.03 electron. A positive imbalance makes Vzz more positive, but uneven p orbitals, which aren't counted, often outweigh it.", "At Ca, a coarser mesh of k-points may change the gradient by up to a quarter, or by 0.04 × 10²¹ V/m² where it is small.", "Where the asymmetry is near 1, Vzz's sign and axis say little."]}, "run_times": {"this_property": ["r²SCAN single point with electric field gradients (12 atoms, 1,152 k-points): 9 s on 16 vCPUs (AMD EPYC).", "r²SCAN single point with electric field gradients (12 atoms, 486 k-points): 18 s on 4 vCPUs (AMD EPYC).", "r²SCAN single point (12 atoms, 486 k-points): 23 s on 4 vCPUs (AMD EPYC).", "Together these used 5.1 vCPU-minutes."]}}